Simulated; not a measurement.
{"formula": "Ir2Al9", "space_group": "P2_1/c", "property": "core-level shift in X-ray photoemission", "of": {"line": "Ir 4f", "reference": "iridium, in space group 225"}, "method": {"name": "r²SCAN without spin–orbit coupling, with a core electron lifted to the Fermi level on one atom in a supercell of 44 atoms, and the valence electrons relaxed (ΔSCF). Our own script subtracts the reference crystal's result", "program": "VASP 6.6.1", "known_error": "In our tests on 43 lines of metals it missed the measured shifts by 0.3 eV on average, and Pd's and Pt's in intermetallics were about 0.6 too high."}, "notes": ["A positive shift is a higher binding energy than the reference's. The initial-state part is from the level's depth in the ground state, and the screening part is positive where the hole is screened less well than in the reference. Satellites, vibrations and surfaces are left out.", "The level's depth is from the crystal's own cell, and the screening part from two runs of the supercell with the same settings, with the hole and without. There the hole's atom is a species of its own, and the others may have softer PAW files.", "The reference was calculated at its measured structure."], "values": {"binding_energy_from_the_fermi_level_eV": 60.64, "binding_energy_shift_eV": -0.16, "initial_state_part_eV": -0.7, "screening_part_eV": 0.55, "counted_from": "the Fermi level", "reference_counted_from": "the Fermi level"}, "structure": {"cell": {"a": 6.356, "b": 6.434, "c": 8.709, "beta": 95.09}, "sites": [["Ir", "4e", 0.2637, 0.1232, 0.8312], ["Al", "2a", 0, 0, 0], ["Al", "4e", 0.0984, 0.714, 0.2258], ["Al", "4e", 0.2142, 0.1045, 0.5393], ["Al", "4e", 0.3879, 0.6933, 0.4983], ["Al", "4e", 0.4023, 0.0198, 0.272]], "relaxed_in": "r²SCAN", "starting_structure": "a measured one from the Crystallography Open Database"}, "ground_state": {"method": "r²SCAN", "program": "our DFT code", "energy_above_hull_meV_per_atom": 0, "magnetic_order": "none"}, "run_times": {"this_property": ["VASP, r²SCAN ground state with its core levels, 2 runs: 13 s (1 atom, 24×24×24 k-mesh) and 7.5 min (22 atoms, 280 k-points) on 16 vCPUs (AMD EPYC).", "VASP, r²SCAN ΔSCF core-level binding energy from a ground state and a core-hole run, 2 runs: 4.0 min (27 atoms, 4×4×4 k-mesh) and 10 min (44 atoms, 36 k-points) on 16 vCPUs.", "Together these used 5.9 vCPU-hours.", "Its runs, timed or not, include those on its reference."]}}